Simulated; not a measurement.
{"formula": "La2CrVS6", "space_group": "P2_1/c", "property": "magnetic ground state among collinear orders", "method": {"name": "r²SCAN", "program": "dft", "known_error": "On insulators without a U in our tests, it told rightly whether a magnet has a net moment or is an antiferromagnet in 124 of 135, missed measured ordered moments by 0.4 μB on average, and gave an order to 9 of 22 that really have none. Its competing phases and elements may have used one too. Put on one zero, their energies agreed within 0.13 meV per atom in nine of ten, but about one magnetic run in fifty ended in another state."}, "notes": ["The moments are spins alone, and a site's is that within a sphere whose radius is about 0.4 of its atom's shortest bond.", "A label such as S3 counts that element's sites, in the structure's order."], "caution": "Some of these results are doubtful; see the notes after them.", "values": {"magnetic_order": "ferromagnetic", "kind_of_order_is_decided_in_this_method": true, "net_moment_μB_per_formula_unit": 5.0, "magnetisation_T": 0.28, "site_moments_μB": {"Cr": 2.78, "V": 1.69, "S3": -0.03}, "list_of_orders": [{"order": "parallel spins", "energy_meV_per_magnetic_atom": 0}, {"order": "spins opposed in none of the Cr–V pairs at 4.64 Å, 1/4 at 4.73 Å and half of the Cr–Cr pairs at 6.99 Å", "energy_meV_per_magnetic_atom": 4.4}, {"order": "spins opposed in none of the Cr–V pairs at 4.64 Å, half at 4.73 Å and all of the Cr–Cr pairs at 6.99 Å", "energy_meV_per_magnetic_atom": 7.0}, {"order": "Cr opposed to V (spins opposed in all of the Cr–V pairs at 4.64 Å, all at 4.73 Å and none of the Cr–Cr pairs at 6.99 Å)", "energy_meV_per_magnetic_atom": 26}]}, "structure": {"cell": {"a": 6.391, "b": 6.988, "c": 11.242, "beta": 124.45}, "sites": [["La", "4e", 0.215, 0.0914, 0.7491], ["Cr", "2a", 0, 0, 0], ["V", "2d", 0.5, 0, 0.5], ["S", "4e", 0.1366, 0.1954, 0.4518], ["S", "4e", 0.2687, 0.6909, 0.4545], ["S", "4e", 0.3478, 0.0171, 0.2497]], "relaxed_in": "r²SCAN", "starting_structure": "a calculated one from the Alexandria database"}, "ground_state": {"method": "r²SCAN", "program": "dft", "energy_above_hull_meV_per_atom": 19}, "notes_on_the_results": {"notes": ["By their coarse meshes of k-points, the list's energies can be several meV off.", "The pairs that S bridges at over 140° are Cr–S–V at 4.64 Å (149°) and 4.73 Å (146°).", "This is the lowest state found from 20 collinear starts. The list's distances and energies, per Cr or V atom, are from rougher runs with fewer k-points, on the structure relaxed from parallel spins. With the two compared states relaxed and with the full k-points, the best other state of short period lies 6.2 meV per Cr or V atom higher. An order that turns over less often, as with two layers up and two down, lies closer to parallel spins, at +3.5 meV per Cr or V atom with the full k-points, but isn't counted as the best other state. The list leaves out further states, from +7.5 up.", "Without a U, the gap in r²SCAN of a compound with moments on an open d shell can be several times too narrow."]}}